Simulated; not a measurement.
{"formula": "Ba4Ca5", "space_group": "I4/mmm", "property": "electric field gradients and quadrupole couplings", "method": {"name": "r²SCAN", "program": "dft", "known_error": "In our tests on 74 crystals, none a known magnet or with a U, 83 quadrupole couplings lay typically 10% from the measured ones, but small ones can be far off, and in four salts with nearly degenerate d orbitals Fe's Mössbauer splittings were mostly 1.6 to 3 times too large."}, "notes": ["The gradients are those of the magnetic state, whose order, uneven filling of the orbitals or slight distortion can give a site a gradient or an asymmetry that the structure's symmetry forbids."], "caution": "Some of these results are doubtful; see the notes after them.", "structure": {"cell": {"a": 12.537, "c": 6.153}, "sites": [["Ba", "8i", 0.3213, 0, 0], ["Ca", "2a", 0, 0, 0], ["Ca", "8h", 0.3426, 0.3426, 0]], "relaxed_in": "r²SCAN", "starting_structure": "a calculated one from the Alexandria database"}, "values": {"sites": null}, "ground_state": {"method": "r²SCAN", "program": "dft", "energy_above_hull_meV_per_atom": 36, "magnetic_order": "antiferromagnetic"}, "notes_on_the_results": {"notes": ["The gradients are for atoms at rest. Vzz is the tensor's principal value of largest size, in 10²¹ V/m², and η its asymmetry. C_Q is the size of eQVzz/h, for ¹³⁷Ba, which has spin 3/2 and Q = +236 mb (Stone, IAEA, INDC(NDS)-0833, 2021). A site's number counts its element's sites in the structure's order. None is given as a value, since a gradient at Ba didn't settle.", "The gradient at Ba didn't settle, since its Vzz of about +0.98 changes by 1.33 on a coarser mesh of k-points.", "Vzz at other sites: Ca1 −2.13, Ca2 −0.46 (with η = 0.93, so of unsure sign). Vzz at Ca2 is unsure, since it changes much with the k-points.", "At another element's site that isn't called unsure, a coarser mesh of k-points may change the gradient by up to a quarter, or by 0.04 × 10²¹ V/m² where it is small.", "The remaining notes are on the crystal's structure and ground state.", "Only some starts reach its moments, and DFT often gives such a metal moments that the real one lacks, so this one's may not be real.", "In its magnetic order, a distortion strains the crystal by up to 0.3% and shifts atoms by up to 0.01 Å, which is averaged out in the structure that is given."]}, "run_times": {"this_property": ["r²SCAN single point with electric field gradients, 2 runs (18 atoms, spin-polarised): 4.3 min (100 k-points) and 52 min (200 k-points) on 16 vCPUs (AMD EPYC)."]}}